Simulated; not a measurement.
{"title": "the dangling bond of (*Ge)(*GeH)₂Ge• taking F from SF₄, on Ge(110), with one H on each top Ge atom", "sort": "a dangling bond's halogenation", "process": "chemical etching, by neutral molecules or atoms in a vacuum, with no ions, light or solvent", "equation": "(*Ge)(*GeH)₂Ge• + SF₄(g) → (*Ge)(*GeH)₂GeF + SF₃(g)", "notation": "A star marks an atom that is bound to the rest of the solid, a dot a dangling bond, and (g) one molecule or atom in the gas.", "surface": "Ge(110), with one H on each top Ge atom. On the reacting Ge atom, H was taken off, which leaves a dangling bond.", "molecules": ["SF₄, sulfur tetrafluoride"], "series": [{"series": "A dangling bond takes a halogen from a molecule (the surface: Ge(110), with one H on each top Ge atom; the site: 1; the atom's end groups: none; the atom's bonds to the solid: 3)", "what_changes": "the etchant", "here": "SF₄"}, {"series": "A dangling bond takes a halogen from a molecule (the etchant: SF₄; the atom's end groups: none; the atom's bonds to the solid: 3)", "what_changes": "the surface and its site", "here": "Ge(110), with one H on each top Ge atom; site 1; (*Ge)(*GeH)₂Ge"}], "method": {"slab": "The slab was cut from the bulk crystal, with 5 atomic layers and an H-capped back. The lowest layer and its H are held. For this record DFT relaxed all but the 24 held atoms of the slab's 83 (Ge₆₀H₂₃), in a periodic cell of 12.00 by 11.31 Å at 90° (1.36 nm²) that is 27.5 Å high. The cell's sides and the held atoms' places were set beforehand, with our DFT code, another plane-wave PAW code.", "dft": "Plane-wave PAW DFT in VASP 6.6.1, with a cutoff of 500 eV, a 2×2 mesh of k-points shifted from Γ by 0.5 and 0.5 of a step, Gaussian smearing of 0.01 eV and a dipole correction. Each gas is one molecule in a box, at the same cutoff. The PAW datasets are VASP's F_GW_new, Ge_GW, Ge_d, H_GW and S_h, whose projectors are applied in real space on slabs. Of an element's two, the one with the d shell as valence is for its atoms in the bonds that the search named, those that leave, those bound to N, O or F before the step, and a gas's. Structures were converged on r²SCAN+rVV10's own forces, to 0.045 eV/Å unless a doubt says otherwise, by our optimiser, in which a learned potential only chooses the next point. Each energy is then a single point from a fresh start, with its total moment held at a whole number. Where a closed shell on a slab had orbitals that polarise easily, or a narrow gap, a start with opposed moments was tried too, and a triplet if that won, if the gap was narrow or, in r²SCAN+rVV10, if one atom had filled and empty levels close together. A molecule with a small gap was tried at other total moments. Other methods began from r²SCAN+rVV10's moments, and on a slab kept an open shell's total. The lowest state is given, and that search can miss a lower one. The values in HSE06-D3(BJ), rev-vdW-DF2 and RPBE are such single points on r²SCAN+rVV10's structures, and not those methods' own minima or saddles. RPBE has no dispersion term, so can put a state that dispersion binds, as it does a large adsorbed molecule, far too high. Short launches in RPBE start each run, seed its spins, and print the charges of r²SCAN+rVV10's orbitals, which they then hold still. Their energies and forces, of which VASP can warn, aren't used. HSE06's exact exchange is on VASP's coarser grid (PRECFOCK = Fast), which by an estimate puts about 1% of such cases off by 0.02 to 0.05 eV, or over 10% of a small value.", "search": "Paths were searched with the potential PET-MAD (PET-MAD-S 1.6, learned from r²SCAN without spin), with D3(BJ) added. From 2 choices of reacting atoms it relaxed 112 poses with the bonds half made, tried to climb from 16 of them to saddles, and drove the bonds from 10 other starts, and found 10 paths, repeats included. 3 of the lowest paths were then tried in DFT. The record gives one that runs downhill from the gas if there is one, and otherwise the lowest, preferring those without side reactions. Each saddle has a negative curvature in DFT, and was followed down on both sides. A lower path, or another reaction altogether, may exist. Any barrier between the gas and the path's start wasn't searched for in DFT. Beside those counts, a second search from 40 new starts, with another learned potential, offered DFT no further path. The lowest product was also sought by a second search, from new starts.", "clusters": "A value “on a cluster” is the slab's in HSE06-D3(BJ), plus the named method's less HSE06-D3(BJ)'s on H9F4Ge4S, which is cut from each structure around the reacting atoms, with H on its 7 cut bonds. A gas is its own cluster. Those runs are PySCF's, all-electron and scalar-relativistic (X2C), with density fitting and no counterpoise correction. The functionals are in x2c-TZVPPall with added diffuse functions, and the VV10 and rVV10 terms are evaluated on densities that were converged without them. Whatever the cluster leaves out, such as most of a molecule's binding by dispersion, stays the hybrid's. As a test of the cut, the change from r²SCAN+rVV10 to HSE06-D3(BJ) in the barrier differs by 0.03 eV between cluster and slab, or 8% of that value. In six steps of deposition, ωB97M-V's values on a cluster lay a mean 0.07 eV (6%) from its values on the whole slab in our DFT code, mostly binding more, and 0.19 eV (25%) for one adsorption.", "zero_point_terms": "They are harmonic, from the vibrations of 11 atoms at and around the reacting bonds, with all the others held. DFT's are from central differences of 0.03 Å, which soften the turning of an X–H, so that a free H₂'s or HF's reads up to about 200i cm⁻¹. "}, "known_errors": ["For five abstractions of H from silanes and germane by H or Br atoms in the gas, whose measured activation energies are 0.03 to 0.22 eV, r²SCAN+rVV10 and HSE06-D3(BJ) gave no barrier, and CCSD(T) on r²SCAN+rVV10's paths was 67% too low, so all missed our mark. These checks, and any counts of repeated searches, are from calculations in our DFT code, another code. The quickest 26 of 28 steps that were searched afresh in both codes had the same sort of outcome, though in one a search found only a part of the path. Their r²SCAN+rVV10 barriers and other energies differed by a mean 0.018 eV (under 2%), and by at most 0.05 eV but for two reaction energies (0.13 and 0.28 eV), whose searches probably found different products. The other 2 weren't compared.", "In a random 44 steps with a whole barrier, a harder search from another seed moved that by a mean 0.04 eV (3%), and lowered no highest saddle by over 0.05 eV, but in two it found only a barrier 0.3 or 0.5 eV (5 or 48%) higher. Of eight with a partial or stray path, it lowered one by 1.05 eV (75% of those barriers' mean). Of 11 with no barrier, it gave a saddle in one. ", "Energies are electronic ones, extrapolated to no smearing, with no zero-point, thermal or entropy terms and no spin–orbit coupling. They hold for this slab and coverage, and the slab's size wasn't varied for this case."], "doubts": ["Semilocal DFT spreads an unpaired electron too widely, which usually lowers a radical's barriers, and can remove them.", "Some of these results are doubtful; see the notes after them."], "reacting_bonds": {"mechanism_searched": "The reacting Ge atom takes F from the molecule, whose rest leaves as a radical.", "site_and_mechanism": "directly", "bonds_to_form": ["Ge49–F85"], "bonds_to_break": ["F85–S84"]}, "outcome": "One saddle was found on the path.", "values": [{"quantity": "barrier", "definition": "The energy of the saddle less that of the path's start.", "eV": {"r²SCAN+rVV10": 0.42, "HSE06-D3(BJ)": 0.56, "rev-vdW-DF2": 0.33, "RPBE": 0.53, "ωB97M-V on a cluster": 0.51}, "agreement": "The slab's 3 methods with dispersion span 0.23 eV, or 55% of r²SCAN+rVV10's value.", "zero_point_term_to_add_eV": {"r²SCAN+rVV10": -0.04}}, {"quantity": "saddle's energy from the gas", "definition": "The energy of the saddle less that of the reactants apart. It's negative where the saddle lies below the gas's level.", "eV": {"r²SCAN+rVV10": -0.02, "HSE06-D3(BJ)": 0.26, "rev-vdW-DF2": -0.06, "RPBE": 0.7, "ωB97M-V on a cluster": 0.36}, "agreement": "The slab's 3 methods with dispersion disagree on the sign, and span 0.32 eV.", "zero_point_term_to_add_eV": {"r²SCAN+rVV10": -0.04}}, {"quantity": "reverse barrier", "definition": "The energy of the saddle less that of the path's end.", "eV": {"r²SCAN+rVV10": 1.1, "HSE06-D3(BJ)": 1.27, "rev-vdW-DF2": 0.96, "RPBE": 1.44, "ωB97M-V on a cluster": 1.37}, "agreement": "The slab's 3 methods with dispersion span 0.31 eV, or 28% of r²SCAN+rVV10's value.", "zero_point_term_to_add_eV": {"r²SCAN+rVV10": 0.0}}, {"quantity": "largest rise", "definition": "Each method's own largest rise from one state to a later one, between the reactants and the products, among the states that it calculated. In r²SCAN+rVV10 it's from the path's start to the saddle.", "eV": {"r²SCAN+rVV10": 0.42, "HSE06-D3(BJ)": 0.56, "rev-vdW-DF2": 0.33, "RPBE": 0.7, "ωB97M-V on a cluster": 0.51}, "agreement": "The slab's 3 methods with dispersion span 0.23 eV, or 55% of r²SCAN+rVV10's value.", "zero_point_term_to_add_eV": {"r²SCAN+rVV10": -0.04}}, {"quantity": "adsorption energy", "definition": "The energy of the path's start less that of the reactants apart. It's negative where the gas binds, before it reacts. Only places near the reacting sites were searched.", "eV": {"r²SCAN+rVV10": -0.44, "HSE06-D3(BJ)": -0.3, "rev-vdW-DF2": -0.39, "RPBE": 0.17, "ωB97M-V on a cluster": -0.15}, "agreement": "The slab's 3 methods with dispersion agree on the sign, and span 0.14 eV, or 32% of r²SCAN+rVV10's value. RPBE, without dispersion, has the opposite sign to r²SCAN+rVV10.", "zero_point_term_to_add_eV": {"r²SCAN+rVV10": 0.0}}, {"quantity": "reaction energy", "definition": "The energy of the products apart less that of the reactants apart. It's negative where the step releases energy. The surface after was relaxed from this path's end, and may not be in its lowest form.", "eV": {"r²SCAN+rVV10": -0.8, "HSE06-D3(BJ)": -0.75, "rev-vdW-DF2": -0.79, "RPBE": -0.82, "ωB97M-V on a cluster": -0.72}, "agreement": "The slab's 3 methods with dispersion agree on the sign, and span 0.05 eV, or 6% of r²SCAN+rVV10's value. RPBE, without dispersion, has the same sign as r²SCAN+rVV10.", "zero_point_term_to_add_eV": {"r²SCAN+rVV10": -0.06}}, {"quantity": "reaction energy before anything leaves", "definition": "The energy of the path's end less that of the reactants apart.", "eV": {"r²SCAN+rVV10": -1.12, "HSE06-D3(BJ)": -1.01, "rev-vdW-DF2": -1.02, "RPBE": -0.74, "ωB97M-V on a cluster": -1.01}, "agreement": "The slab's 3 methods with dispersion agree on the sign, and span 0.11 eV, or 10% of r²SCAN+rVV10's value. RPBE, without dispersion, has the same sign as r²SCAN+rVV10.", "zero_point_term_to_add_eV": {"r²SCAN+rVV10": -0.04}}, {"quantity": "desorption energy of what leaves", "definition": "The energy of the products apart less that of the path's end. It includes the surface's relaxation afterwards, and no barrier to it was searched for.", "eV": {"r²SCAN+rVV10": 0.31, "HSE06-D3(BJ)": 0.25, "rev-vdW-DF2": 0.23, "RPBE": -0.08, "ωB97M-V on a cluster": 0.29}, "agreement": "The slab's 3 methods with dispersion agree on the sign, and span 0.08 eV, or 26% of r²SCAN+rVV10's value. RPBE, without dispersion, has the opposite sign to r²SCAN+rVV10.", "zero_point_term_to_add_eV": {"r²SCAN+rVV10": -0.01}}], "rate_constants": {"about": "log₁₀ of rates in s⁻¹ over one saddle at one site, by harmonic transition-state theory. Each takes its method's energies, and r²SCAN+rVV10's quantum vibrations of the atoms that the zero-point terms cover, with those under 50 cm⁻¹ raised to that. The spread is that of the methods with dispersion. It isn't the whole error, since tunnelling, other paths, anharmonic motion and the other atoms' entropy are left out. None is given where a barrier is too low for the theory, or from a molecule that the method binds by under 3kT. They haven't been checked against measurements, and aren't rates of growth or etching.", "tables": [{"of": "From the gas over the saddle. It's for a free site and an ideal gas at 1 Torr, and holds while adsorbed molecules mostly desorb again. None is given where they would mostly fill the site.", "rates": [{"celsius": 25, "log10_per_second": {"r²SCAN+rVV10": 1.5, "HSE06-D3(BJ)": -3.2, "rev-vdW-DF2": 2.2, "RPBE": -10.6, "ωB97M-V on a cluster": -5.0}, "spread_in_decades": 7.2}, {"celsius": 250, "log10_per_second": {"r²SCAN+rVV10": 1.6, "HSE06-D3(BJ)": -1.1, "rev-vdW-DF2": 2.0, "RPBE": -5.3, "ωB97M-V on a cluster": -2.1}, "spread_in_decades": 4.1}, {"celsius": 600, "log10_per_second": {"r²SCAN+rVV10": 1.9, "HSE06-D3(BJ)": 0.3, "rev-vdW-DF2": 2.1, "RPBE": -2.2, "ωB97M-V on a cluster": -0.3}, "spread_in_decades": 2.4}]}, {"of": "From the path's start over the saddle. The molecule can desorb instead, so this doesn't rank gases by how readily they react.", "rates": [{"celsius": 25, "log10_per_second": {"r²SCAN+rVV10": 5.9, "HSE06-D3(BJ)": 3.6, "rev-vdW-DF2": 7.4, "RPBE": null, "ωB97M-V on a cluster": 4.4}, "spread_in_decades": 3.8}, {"celsius": 250, "log10_per_second": {"r²SCAN+rVV10": 8.9, "HSE06-D3(BJ)": 7.5, "rev-vdW-DF2": 9.7, "RPBE": null, "ωB97M-V on a cluster": 8.0}, "spread_in_decades": 2.2}, {"celsius": 600, "log10_per_second": {"r²SCAN+rVV10": 10.5, "HSE06-D3(BJ)": 9.7, "rev-vdW-DF2": 11.0, "RPBE": null, "ωB97M-V on a cluster": null}}]}, {"of": "Backwards from the path's end over the saddle. The molecule can desorb instead, so this doesn't rank gases by how readily they react.", "rates": [{"celsius": 25, "log10_per_second": {"r²SCAN+rVV10": -7.0, "HSE06-D3(BJ)": -9.9, "rev-vdW-DF2": -4.7, "RPBE": null, "ωB97M-V on a cluster": -11.7}, "spread_in_decades": 7.0}, {"celsius": 250, "log10_per_second": {"r²SCAN+rVV10": 0.9, "HSE06-D3(BJ)": -0.7, "rev-vdW-DF2": 2.2, "RPBE": null, "ωB97M-V on a cluster": -1.8}, "spread_in_decades": 4.0}, {"celsius": 600, "log10_per_second": {"r²SCAN+rVV10": 5.1, "HSE06-D3(BJ)": 4.2, "rev-vdW-DF2": null, "RPBE": null, "ωB97M-V on a cluster": 3.5}}]}]}, "notes": ["A separate search over sites and conformers found no product of this equation alone that lies more than 0.05 eV below this path's.", "HSE06-D3(BJ)'s values, and any that build on them, are less sure for the path's end, where r²SCAN+rVV10's gap is under 0.3 eV, since exact exchange on so few k-points can open a false gap."], "states": {"about": "All of these are r²SCAN+rVV10's, unless a key names another method. An atom's number is its place in the cell, and a bonded neighbour is any atom within about 1.3 times the sum of the covalent radii, which at a saddle can be a mere contact. Energies count from the surface before the step, with any arriving gas far away. An imaginary wavenumber is from DFT's curvature along a direction that the optimiser's model gave, so its size is roughly a lower limit. Stiff vibrations are the harmonic ones above 1300 cm⁻¹, of the atoms around the reacting bonds alone. An atom's moment is that within its Voronoi cell. A slab's gap and edges are those of the whole thin slab at its k-points, surface states and underside included, so they aren't the material's own. Those points omit Γ, so they can overstate even the slab's gap, and serve only to compare states. Where a molecule has no bound empty level, its LUMO is a state of its box. The dipole is the whole cell's, and is positive where its positive end is on top. Bader's charges are left out where their basins were doubtful, and on a slab with covalent bonds between like atoms, where their signs can mislead. Hirshfeld's are on another scale, and are usually several times smaller. ", "in_order": [{"state": "the surface before the step", "is": "a minimum", "stiff_vibrations_per_cm": [2063, 2066], "bonded_neighbours_Å": {"Ge49": "Ge57 2.43, Ge55 2.43, Ge45 2.44"}, "hirshfeld_charges_e": {"Ge49": 0.01}, "moments_muB": {"cell": 1.0, "Ge49": 0.57}, "gap_eV": {"r²SCAN+rVV10": 0.81, "HSE06-D3(BJ)": 1.14}, "band_edges_from_the_vacuum_eV": {"r²SCAN+rVV10": {"highest_filled": -4.88, "lowest_empty": -4.07}, "HSE06-D3(BJ)": {"highest_filled": -5.04, "lowest_empty": -3.9}}, "dipole_e_Å": -0.03}, {"state": "the arriving gas", "is": "a molecule of SF₄", "lengths_Å": {"F85–S84": 1.56}, "bonded_neighbours_Å": {"S84": "F85 1.56, F86 1.56, F87 1.67, F88 1.67", "F85": "S84 1.56"}, "hirshfeld_charges_e": {"S84": 0.54, "F85": -0.07}, "homo_lumo_gap_eV": {"r²SCAN+rVV10": 5.7, "HSE06-D3(BJ)": 7.05}}, {"state": "the path's start", "is": "a minimum", "energy_eV": -0.44, "lengths_Å": {"Ge49–F85": 3.18, "F85–S84": 1.59}, "stiff_vibrations_per_cm": [2071, 2074], "bonded_neighbours_Å": {"Ge49": "Ge57 2.42, Ge55 2.42, Ge45 2.45, S84 2.76", "S84": "F85 1.59, F86 1.60, F87 1.69, F88 1.69, Ge49 2.76", "F85": "S84 1.59"}, "hirshfeld_charges_e": {"Ge49": 0.02, "S84": 0.47, "F85": -0.08}, "moments_muB": {"cell": 1.0, "Ge49": 0.35, "S84": 0.21}, "gap_eV": {"r²SCAN+rVV10": 0.67, "HSE06-D3(BJ)": 1.01}, "dipole_e_Å": -0.39, "other_bonds_since_the_reactants": "Ge49–S84 formed"}, {"state": "the saddle", "is": "a saddle", "energy_eV": -0.02, "lengths_Å": {"Ge49–F85": 2.35, "F85–S84": 1.88}, "angles_deg": {"S84–F85–Ge49": 77}, "imaginary_wavenumber_per_cm": 261, "stiff_vibrations_per_cm": [2078, 2080], "bonded_neighbours_Å": {"Ge49": "F85 2.35, Ge57 2.43, Ge55 2.43, Ge45 2.44, S84 2.68", "S84": "F86 1.60, F87 1.69, F88 1.69, F85 1.88, Ge49 2.68", "F85": "S84 1.88, Ge49 2.35"}, "hirshfeld_charges_e": {"Ge49": 0.1, "S84": 0.41, "F85": -0.17}, "moments_muB": {"cell": 1.0, "S84": 0.43, "F85": 0.15, "Ge49": 0.13}, "gap_eV": {"r²SCAN+rVV10": 0.81, "HSE06-D3(BJ)": 1.22}, "dipole_e_Å": -0.38}, {"state": "the path's end", "is": "a minimum", "energy_eV": -1.12, "lengths_Å": {"Ge49–F85": 1.79, "F85–S84": 2.73}, "stiff_vibrations_per_cm": [2074, 2078], "bonded_neighbours_Å": {"Ge49": "F85 1.79, Ge45 2.43, Ge55 2.44, Ge57 2.44", "S84": "F86 1.57, F88 1.68, F87 1.68", "F85": "Ge49 1.79"}, "hirshfeld_charges_e": {"Ge49": 0.16, "S84": 0.45, "F85": -0.24}, "moments_muB": {"cell": 1.0, "S84": 0.67, "F88": 0.11, "F87": 0.11}, "gap_eV": {"r²SCAN+rVV10": 0.29, "HSE06-D3(BJ)": 0.71}, "dipole_e_Å": -0.21}, {"state": "the surface after the step", "is": "a minimum", "lengths_Å": {"Ge49–F85": 1.78}, "stiff_vibrations_per_cm": [2069, 2075], "bonded_neighbours_Å": {"Ge49": "F85 1.78, Ge45 2.44, Ge57 2.44, Ge55 2.44", "F85": "Ge49 1.78"}, "hirshfeld_charges_e": {"Ge49": 0.18, "F85": -0.25}, "gap_eV": {"r²SCAN+rVV10": 2.13, "HSE06-D3(BJ)": 2.48}, "band_edges_from_the_vacuum_eV": {"r²SCAN+rVV10": {"highest_filled": -5.18, "lowest_empty": -3.05}, "HSE06-D3(BJ)": {"highest_filled": -5.36, "lowest_empty": -2.88}}, "dipole_e_Å": -0.17}, {"state": "the leaving gas", "is": "a molecule of SF₃", "bonded_neighbours_Å": {"S84": "F87 1.58, F88 1.67, F86 1.67"}, "hirshfeld_charges_e": {"S84": 0.45}, "moments_muB": {"molecule": 1.0, "S84": 0.67, "F86": 0.13, "F88": 0.13}, "homo_lumo_gap_eV": {"r²SCAN+rVV10": 2.12, "HSE06-D3(BJ)": 3.3}}]}, "structures": {"about": "Positions in Å of the reacting groups and the atoms that hold them, with the vacuum along +z. The minima and saddles are r²SCAN+rVV10's. The slab is periodic in its plane, so two bonded atoms may be printed a cell apart.", "the path's start": "Ge45 6.00 -0.03 13.25; Ge49 6.00 1.50 15.16; Ge55 3.97 2.83 15.22; Ge57 8.03 2.83 15.22; S84 6.00 0.86 17.85; F85 5.99 -0.68 17.47; F86 6.00 0.56 19.42; F87 4.31 0.78 17.88; F88 7.68 0.78 17.88", "the saddle": "Ge45 6.00 -0.01 13.22; Ge49 6.00 1.54 15.10; Ge55 3.94 2.83 15.23; Ge57 8.06 2.83 15.23; S84 6.01 0.84 17.68; F85 6.00 -0.47 16.32; F86 6.00 -0.40 18.69; F87 4.32 0.70 17.64; F88 7.69 0.69 17.62", "the path's end": "Ge45 6.00 -0.02 13.18; Ge49 6.00 1.47 15.10; Ge55 3.98 2.82 15.23; Ge57 8.02 2.82 15.23; S84 6.04 1.77 18.76; F85 6.00 0.30 16.46; F86 6.01 0.30 19.32; F87 4.37 1.67 18.60; F88 7.71 1.61 18.58"}, "notes_on_the_results": {"doubts": ["The relaxation of the leaving gas ran out of steps, with a largest force of 0.04 eV/Å."]}, "run_times": ["search for the step's paths with the learned potential PET-MAD and D3(BJ) (88 atoms): 762 s on 16 vCPUs (Intel Xeon).", "starts for a second search with the learned potential PET-MAD and D3(BJ) (88 atoms): 234 s on 8 vCPUs (Intel Xeon).", "searches for saddles and their ends with a learned potential, and not DFT (88 atoms): 49 s on one shared H100.", "search for the lowest product with the learned potential PET-MAD and D3(BJ) (88 atoms): 129 s on 16 vCPUs (AMD EPYC).", "first guesses at the step's saddles with the learned potential PET-MAD and D3(BJ) (88 atoms): 262 s on 16 vCPUs (AMD EPYC).", "relaxations with a learned potential, and not DFT (84 atoms): 14 s on one shared H100.", "checks of the proposed structures with the learned potential PET-MAD and D3(BJ) (88 atoms): 36 s on 8 vCPUs (Intel Xeon).", "single points of a molecule or a capped cluster in HSE06-D3(BJ), ωB97M-V, r²SCAN+rVV10, in a triple-zeta basis, in PySCF, 4 runs (4 to 14 atoms): 43 to 243 s each on 8 vCPUs (AMD EPYC).", "single points of a molecule or a capped cluster in HSE06-D3(BJ), ωB97M-V, r²SCAN+rVV10, in a triple-zeta basis, in PySCF, 3 runs (18 atoms): 373 to 404 s each on 16 vCPUs (AMD EPYC)."]}